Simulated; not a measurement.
{"formula": "Cu3OF5", "space_group": "P-1", "property": "magnetic ground state among collinear orders", "method": {"name": "r²SCAN", "program": "dft", "known_error": "On oxides and halides that come out as metals without a U in our tests, it told rightly whether a magnet has a net moment or is an antiferromagnet in 25 of 44, and gave moments to 32 of 38 that have no magnetic order. Its competing phases and elements may have used any of our builds. Put on one zero, their energies agreed within 0.13 meV per atom in nine of ten, but about one magnetic run in fifty ended in another state."}, "notes": ["The moments are spins alone, and a site's is that within a sphere whose radius is about 0.4 of its atom's shortest bond.", "A label such as Cu1 counts that element's sites, in the structure's order.", "Without a U, r²SCAN can turn an insulating oxide or halide with moments into a metal.", "r²SCAN can give a metal moments that are too large, or that the real one lacks, and can choose the wrong order."], "caution": "Some of these results are doubtful; see the notes after them.", "values": {"magnetic_order": "ferrimagnetic", "kind_of_order_is_decided_in_this_method": false, "net_moment_μB_per_formula_unit": 2.0, "magnetisation_T": 0.24, "site_moments_μB": {"Cu1": -0.71, "Cu2": -0.41, "Cu3": 0.96, "Cu4": 0.81, "O": 0.38, "F1": 0.06, "F2": 0.04, "F3": 0.16, "F4": 0.11}, "spin_polarisation_at_fermi_level_percent": -100, "whole_band_gap_of_the_insulating_spin_eV": 1.41, "list_of_orders": [{"order": "the ground state's order (spins opposed in none of the Cu3–Cu3 pairs at 3.01 Å, all of the Cu2–Cu4 pairs at 3.03 Å, all of the Cu1–Cu3 pairs at 3.07 Å, none of the Cu3–Cu4 pairs at 3.34 Å, all of the Cu1–Cu4 pairs at 3.56 Å, all of the Cu2–Cu3 pairs at 3.61 Å and none of the Cu3–Cu4 pairs at 3.79 Å)", "energy_meV_per_magnetic_atom": -10.2}, {"order": "spins opposed in all of the Cu3–Cu3 pairs at 3.01 Å, all of the Cu2–Cu4 pairs at 3.03 Å, all of the Cu1–Cu3 pairs at 3.07 Å, none of the Cu3–Cu4 pairs at 3.34 Å, all of the Cu1–Cu4 pairs at 3.56 Å, all of the Cu2–Cu3 pairs at 3.61 Å and 1/3 of the Cu3–Cu4 pairs at 3.79 Å", "energy_meV_per_magnetic_atom": -1.8}, {"order": "spins opposed in none of the Cu3–Cu3 pairs at 3.01 Å, all of the Cu2–Cu4 pairs at 3.03 Å, none of the Cu1–Cu3 pairs at 3.07 Å, none of the Cu3–Cu4 pairs at 3.34 Å, none of the Cu1–Cu4 pairs at 3.56 Å, all of the Cu2–Cu3 pairs at 3.61 Å and none of the Cu3–Cu4 pairs at 3.79 Å", "energy_meV_per_magnetic_atom": 0}]}, "structure": {"cell": {"a": 4.723, "b": 5.601, "c": 7.482, "alpha": 87.26, "beta": 91.62, "gamma": 93.14}, "sites": [["Cu", "1a", 0, 0, 0], ["Cu", "1e", 0.5, 0.5, 0], ["Cu", "2i", 0.0147, 0.3643, 0.6781], ["Cu", "2i", 0.4824, 0.8325, 0.6666], ["O", "2i", 0.3339, 0.5436, 0.771], ["F", "2i", 0.1885, 0.646, 0.1026], ["F", "2i", 0.1703, 0.0625, 0.7677], ["F", "2i", 0.1711, 0.3615, 0.4375], ["F", "2i", 0.3138, 0.8603, 0.4267], ["F", "2i", 0.3177, 0.1463, 0.1066]], "relaxed_in": "r²SCAN", "starting_structure": "a calculated one from the Materials Project"}, "ground_state": {"method": "r²SCAN", "program": "dft", "energy_above_hull_meV_per_atom": 79}, "notes_on_the_results": {"notes": ["By their coarse meshes of k-points, the list's energies can be several meV off.", "The polarisation is averaged over about 0.1 eV, and is negative since it favours the minority spin.", "Another structure of this formula, one from the Materials Project in space group P-1 too but with its atoms arranged differently, lies 8 meV per atom below the crystal.", "The magnetic order is undecided, since the lowest states are too close to rank with confidence. One of them has opposed spins and no net moment, and the values are for another. Spins are parallel out to 3.05 Å, and opposed in all of the Cu1–Cu3 pairs at 3.08 Å and in none of the Cu3–Cu4 pairs at 3.33 Å. That leaves out the Cu atoms with smaller moments. The pairs that F bridges at over 140° are Cu–F–Cu at 3.56 Å (142°), all opposed.", "This is the lowest state found from 51 collinear starts. The list's distances and energies, per magnetic atom, are from rougher runs with fewer k-points, on the structure relaxed from parallel spins. With the two compared states relaxed and with the full k-points, this state lies 12.0 meV per magnetic atom below the state that parallel spins led to. Some spins of a parallel start turned over by themselves, so there is no relaxed parallel state to compare with. The list leaves out further states, from +0.3 up. The atoms that count as magnetic here are 5/6 of the Cu.", "It is a half-metal, with its gap in the majority spin."]}}